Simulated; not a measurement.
{"property": "core-level binding energies and their shifts (XPS)", "surface": "bare CoSi₂(111), ending in a Si–Co–Si trilayer", "species": "SiCl2 (silicon dichloride), adsorbed whole. Its Si is bonded to 1 Co and 1 Si of the surface.", "structure_from": "r²SCAN+rVV10 in our DFT code relaxed it, after a search with a learned potential. It's the lowest structure found in which the adsorbate stays whole, and its reactions, which may lead lower, weren't searched for. In that functional it lies at -2.90 eV from the clean slab and the free adsorbate.", "series": ["Core levels after adsorption of SiCl2 on bare silicides and aluminides, changing the compound"], "slab": "The slab was cut from the bulk crystal, with 3 Si–Co–Si trilayers. The lowest is held at the bulk's places. Here its cell has 55 Si, 27 Co and 2 Cl in all, on 1.10 nm², which makes 0.91 of the added species per nm².", "definition": "A binding energy is the energy that takes one electron out of that atom's core shell, with the other electrons relaxed and the nuclei held, as in the main line of an X-ray photoelectron spectrum (XPS). It counts from the Fermi level. For a shift from a gas, the clean face's work function is added. A shift is this line less the other, so that a positive one is a higher binding energy. Its initial-state part is the change in the depth of the shell's Kohn–Sham level without a hole, and its final-state part is the rest, which is negative where the hole is better screened. Satellites, multiplets and vibrations are left out.", "method": "Plane-wave PAW DFT in VASP 6.6.1, in r²SCAN, RPBE and PBEsol, all on that one structure, with a cutoff of 450 eV, real-space projectors, Gaussian smearing of 0.15 eV, a shifted 3×3 mesh, and the Coulomb kernel cut off across the vacuum. The PAW files are Si_GW, Co and Cl_GW. Each energy is the difference of two self-consistent total energies, with and without the hole (ΔSCF). The hole is spherical and has no spin, and the rest of the core is frozen. The runs have no spin. The electron goes to the Fermi level. Our own classical correction, for a charge and its mirror image with the calculated dipole, takes out the repulsion of the hole's periodic images. Charges are Bader's, from critic2, and count the hole's own. They're only a rough guide to a shift, since a hole makes its atom's basin swell, and the border between two atoms of one element moves easily. So a species' gain of Bader electrons overstates what the hole draws from the slab, most of all where its atom is bonded to the surface. A bond here is a distance within about 0.4 Å of the sum of two covalent radii.", "scale": "The calculation gives only differences, so each functional is made to match one measured line of each element, which no shift depends on: Si 2p3/2 at 107.1 eV in SiH4 gas (our estimate from the 107.3 eV that Ozaki et al., 2016 give for Si 2p, which we take for the doublet's centre); Cl 2p3/2 at 207.39 eV in HCl gas (as given by Beach, 1985); Co 2p3/2 at 778.06 eV from the Fermi level in CoTe₂ (as given by Shelke et al., 2025).", "known_errors": "Our lab check was on faces of metals, clean and with atoms or small molecules. r²SCAN missed 19 measured shifts of the substrate's own top atoms by 0.07 eV on average, or 20% of their mean size (RPBE by 0.06 eV and PBEsol by 0.06 eV), and by 0.1 at most, and had the right sign in 15 of the 15 of 0.2 eV or more. It missed 34 binding energies by 0.20 eV on average, or 0.05% (RPBE by 0.26 eV and PBEsol by 0.27 eV), and by 0.7 at most. In a change of those from one species or surface to another it missed by 0.29 eV, or 23% of the changes' mean size. That met our own marks. It had no case like this one, with such a species on this sort of substrate, so these values' errors may be larger. The scale of Co is set in a metallic crystal, and carries over to other materials less well. On such scales r²SCAN's binding energies of gases were off from measurements by -0.1 to +0.1 eV for Sn, -1.2 to -0.3 eV for Ti, -1.1 to -0.3 eV for Cr, +0.3 to +0.4 eV for Fe and +0.2 to +0.9 eV for Co (at most 0.3%), and no other element was tested. A distance between such a line and another element's has that error too, and shifts between like compounds should be surer. On the molecules by which we chose the PAW files, r²SCAN's shifts differed on average from those of all-electron PySCF, whose whole core relaxes, by 0.18 eV for Si (7%; 6 molecules; 0.11 eV in the final-state part alone), 0.09 eV for Cl (3%; 7 molecules; 0.03 eV in the final-state part alone) and 0.04 eV for Co (5%; 2 molecules; 0.17 eV in the final-state part alone). In tests on Al, Cu or Ru, a line moved by 0.02 eV on average and 0.07 at most with the holes twice as far apart, at the same coverage (6 holes, in PBEsol); by 0.01 eV on average and 0.02 at most with a finer k-mesh (6 holes, in PBEsol); by 0.04 eV on average and 0.14 at most with a cutoff of 600 eV and exact projectors (6 holes, in r²SCAN). At the top of a tall species the holes' distance moved one by 0.11 eV. No thicker slab of a metal was tested. No shift of a surface species from a free molecule was checked against measurements, and such a one also has the error of the face's vacuum level. The lines are for this coverage, and include the field of the species in the other cells. In three PBEsol tests outside metals, a quarter of the coverage moved a line by 0.14 to 0.37 eV, or 14 to 27% of the species' change to the vacuum level. A line also depends on its structure: bonds 0.02 Å shorter moved one molecule's Hf 4f by 0.22 eV.", "substrate": {"about": "Its own lines are of a hole in a supercell of 81 atoms of the bulk crystal, at the slab's calculated lattice. The scales' crystals have lattices of their own, so even a pure metal's line can differ a little from the one that sets its scale.", "binding_energy_eV": {"Co 2p3/2": {"r²SCAN": 778.54, "RPBE": 778.61, "PBEsol": 778.59}, "Si 2p3/2": {"r²SCAN": 99.39, "RPBE": 99.5, "PBEsol": 99.58}}, "clean_face's_work_function_eV": {"r²SCAN": 5.29, "RPBE": 5.06, "PBEsol": 5.2}, "work_function_with_the_species_in_r²SCAN_eV": 5.32}, "lines": [{"line": "Si 2p3/2", "atom": "Si1", "which_is": "Si in SiCl2, bonded to 2 Cl, and to Co and Si of the surface", "atoms_like_it_with_itself": 1, "bond_lengths_ang": {"Cl": [2.06, 2.06], "surface Co": [2.19], "surface Si": [2.39]}, "height_over_the_clean_face's_outermost_heavy_atom_ang": 1.7, "binding_energy_eV": {"r²SCAN": 100.69, "RPBE": 100.67, "PBEsol": 100.76}, "shifts": [{"from": "the substrate's own line", "eV": {"r²SCAN": 1.3, "RPBE": 1.18, "PBEsol": 1.18}, "initial-state_part_in_r²SCAN_eV": 1.24, "final-state_part_in_r²SCAN_eV": 0.06}, {"from": "free SiCl2's Si bonded to 2 Cl", "eV": {"r²SCAN": -3.24, "RPBE": -3.34, "PBEsol": -3.27}, "initial-state_part_in_r²SCAN_eV": 0.47, "final-state_part_in_r²SCAN_eV": -3.71}], "in_r²SCAN": {"bader_charge_without_and_with_the_hole_e": [1.57, 0.69], "species'_gain_of_bader_electrons_with_the_hole": 1.41, "correction_for_the_hole's_images_already_included_eV": 0.0}}, {"line": "Cl 2p3/2", "atom": "Cl2", "which_is": "Cl in SiCl2, bonded to Si", "atoms_like_it_with_itself": 2, "bond_lengths_ang": {"Si": [2.06]}, "height_over_the_clean_face's_outermost_heavy_atom_ang": 2.9, "binding_energy_eV": {"r²SCAN": 198.91, "RPBE": 198.95, "PBEsol": 198.98}, "shifts": [{"from": "free SiCl2's Cl bonded to Si", "eV": {"r²SCAN": -1.93, "RPBE": -2.05, "PBEsol": -1.97}, "initial-state_part_in_r²SCAN_eV": 0.29, "final-state_part_in_r²SCAN_eV": -2.22}], "in_r²SCAN": {"bader_charge_without_and_with_the_hole_e": [-0.74, -0.06], "species'_gain_of_bader_electrons_with_the_hole": 0.73, "correction_for_the_hole's_images_already_included_eV": -0.07}}, {"line": "Co 2p3/2", "atom": "Co3", "which_is": "surface Co bonded to 7 Si, and to Si of the species", "atoms_like_it_with_itself": 1, "bond_lengths_ang": {"Si": "2.25 to 2.45", "species Si": [2.19]}, "height_over_the_clean_face's_outermost_heavy_atom_ang": -0.5, "binding_energy_eV": {"r²SCAN": 778.56, "RPBE": 778.6, "PBEsol": 778.6}, "shifts": [{"from": "the substrate's own line", "eV": {"r²SCAN": 0.02, "RPBE": -0.01, "PBEsol": 0.0}, "initial-state_part_in_r²SCAN_eV": 0.13, "final-state_part_in_r²SCAN_eV": -0.11}], "in_r²SCAN": {"bader_charge_without_and_with_the_hole_e": [-1.11, -0.81], "correction_for_the_hole's_images_already_included_eV": 0.0}}, {"line": "Si 2p3/2", "atom": "Si4", "which_is": "surface Si bonded to 3 Co and Si, and to Si of the species", "atoms_like_it_with_itself": 1, "bond_lengths_ang": {"Co": [2.24, 2.24, 2.38], "Si": [2.57], "species Si": [2.39]}, "height_over_the_clean_face's_outermost_heavy_atom_ang": 0.0, "binding_energy_eV": {"r²SCAN": 98.77, "RPBE": 98.9, "PBEsol": 99.03}, "shifts": [{"from": "the substrate's own line", "eV": {"r²SCAN": -0.62, "RPBE": -0.59, "PBEsol": -0.55}, "initial-state_part_in_r²SCAN_eV": -0.47, "final-state_part_in_r²SCAN_eV": -0.15}], "in_r²SCAN": {"bader_charge_without_and_with_the_hole_e": [0.44, -0.57], "correction_for_the_hole's_images_already_included_eV": 0.0}}], "agreement_of_the_functionals": {"shifts_whose_sign_they_agree_on": 4, "shifts_whose_sign_they_disagree_on": 0, "other_shifts_within_0.1_eV_of_zero_in_one_or_more": 1, "their_mean_span": "0.09 eV, or 6% of the shifts' mean size"}, "clean_face's_top_atoms'_binding_energies_in_r²SCAN_eV": ["Si bonded to 3 Co and 3 Si, 0.0 Å deep: 98.54", "Co bonded to 7 Si, 0.7 Å deep: 778.24", "Si bonded to 4 Co and 3 Si, 1.4 Å deep: 99.23", "Si bonded to 4 Co, 2.9 Å deep: 99.33"], "structure": {"about": "In Å, with z along the outward normal. The atoms with lines are numbered, and the rest of the species and the slab's nearest atoms follow.", "cell_ang": [[11.259, 0.0, 0.0], [-5.629, 9.75, 0.0], [0.0, 0.0, 21.0]], "atoms": ["Si1 0.00 0.00 0.00", "Cl2 1.60 0.01 1.29", "Co3 0.00 -0.57 -2.11", "Si4 0.00 1.76 -1.62", "Cl -1.60 -0.01 1.29", "Co -1.88 2.74 -2.34", "Co 1.88 2.74 -2.34", "Si 1.92 -1.64 -1.66", "Si -1.93 -1.65 -1.66", "Si 0.00 -2.68 -3.10", "Si 1.84 0.56 -3.07", "Si -1.84 0.56 -3.07", "Si 0.00 -0.52 -4.56", "Si 0.00 3.85 -3.12"]}, "run_times": ["the ground state of a slab in VASP, in PBEsol and then RPBE and then r²SCAN (84 atoms): 1,131 s on 16 vCPUs (AMD EPYC).", "a core hole of a slab in VASP, in PBEsol and then RPBE and then r²SCAN, 4 runs (84 atoms): 1,445 to 1,996 s each on 16 vCPUs (AMD EPYC)."]}